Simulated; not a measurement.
{"property": "binding energies and charge levels of a defect pair", "host": "zinc-blende GaAs", "formula": "GaAs", "space_group": "F-43m", "defect": "Ga on a site of As next to an interstitial H", "symbol": "Ga_As–H_i", "method": "The defects' values and the gaps are calculated by DFT, and not measured. The main ones are the hybrid HSE06's, with r²SCAN's beside them where those were obtained. The program is the DFT code, a plane-wave PAW code, at 420 eV, with one mean-value k-point in each supercell. In every functional the cell is held at r²SCAN's lattice, and the host's sites and the distances between them are r²SCAN's. At each charge r²SCAN relaxed many starts in the small cell (sites, bonds made or broken, spins and random moves), and the best of those in the main cell. HSE06 then relaxed the best few at the charges that might be stable, with further starts where a carrier might settle on one atom. In the main cell the lowest states' energies add r²SCAN's change from that k-point to a 2×2×2 mesh. Charged cells have Kumagai and Oba's correction (Phys. Rev. B 89, 195205), by our own code, with the static permittivity. Band edges are the perfect crystal's in the same functional, a hybrid's from a coarse mesh plus r²SCAN's change to a fine one, and they aren't shifted to the measured gap. As a check of the size, r²SCAN's lowest structures were relaxed again in the large cell. There is no spin–orbit coupling, dispersion term or vibrational energy. Each run's spin is collinear and fixed. Open shells with no net spin were tried only on dangling bonds in a covalent crystal, or where some moments had turned over by themselves. Holes on separate anions were mostly tried only with parallel spins, so their net spin is undecided.", "known_error": "Against 60 measured levels of pairs, most of them in Si and none a deep one in an oxide, this method's HSE06 missed by 0.09 eV on average and by at most 0.42, so close levels or spins may be in the wrong order, and 14 of the 60 came out metastable or at or beyond a band's edge. Against 18 measured binding energies HSE06 missed by 0.21 eV on average and by at most 0.74, nearly always binding too strongly. Other functionals' values weren't checked against measurements. Levels in wide-gap oxides and nitrides are probably less sure, since they move with the share of exact exchange. The large cell moved about 95% of r²SCAN's levels and bindings by 0.09 eV or less, though it tends to move a layered host's further. Searching 61 defects again, with three times the random moves, found a lower state in HSE06 for 5 of them, by 0.2 to 0.5 eV, and at 7 of 183 stable charges.", "definitions": "The two parts are nearest neighbours of their kinds of site, and an interstitial lies beside its partner or on an atom beside it. A binding energy is the separate parts' energy less the pair's, so it's positive where they attract. At a fixed charge the parts share it in the cheapest way that their counted states allow, which may leave a hole (h⁺) or an electron (e⁻) to the crystal. At a given Fermi level each has its own stable charge, and electrons come and go at that level. A neutral defect is the lowest of its neutral state and its charged ones with their carriers given to the crystal, at the band's edge or self-trapped. Each charge has the lowest sites, shape and spin that were found for it, so a level may join states on unlike sites. Levels are thermodynamic. Stable charges, structures and unlabelled values are HSE06's. A level at or just beyond an edge is of a localised state, and may lie inside the real gap, above all where HSE06's is too narrow. Another functional's values are for the same charges, from its own valence band, and may lie outside its own gap. They're left out where no such state was obtained in it, or its lowest isn't counted. A state isn't counted if a carrier has over 30% of its weight spread on the far half of the atoms, so shallow, hydrogen-like levels are missing, and such a donor or acceptor shows as charged across the gap. Nor is one in which the host breaks down at an extreme charge, by joining its anions with more holes than the parts bring or by further atoms leaving their sites, though most that have a milder charge's shape do count, as do most pairs with v_O at +2. Such states weren't searched in full. A state's energy is its cell's less the perfect cell's, with its electrons exchanged at the valence band's top and no reservoir for its atoms. Its nearest atoms are in Å from its middle. An atom's moment is the spin in its share of the cell, which can be a neighbour's dangling bond's. A small v is a vacancy.", "notes_with_values_in_HSE06_unless_they_name_another_method": ["Some of these results are doubtful; see the notes after them."], "band_gap_eV": {"HSE06": 1.35, "r2SCAN": 0.96}, "binding_energies": {"at_fixed_charge": [{"reaction": "Ga_As(0) + H_i(+1) → Ga_As–H_i(+1)", "binding_eV": {"HSE06": 1.1, "r2SCAN": 1.0, "r2SCAN_in_the_large_cell": 1.04}}, {"reaction": "Ga_As(-1) + H_i(+1) → Ga_As–H_i(0)", "binding_eV": {"HSE06": 1.35, "r2SCAN": 1.31, "r2SCAN_in_the_large_cell": 1.3}}, {"reaction": "Ga_As(-2) + H_i(+1) → Ga_As–H_i(-1)", "binding_eV": {"HSE06": 1.64, "r2SCAN": 1.58, "r2SCAN_in_the_large_cell": 1.57}}], "by_fermi_level_in_HSE06": [{"fermi_level": "the valence band's top", "reaction": "Ga_As(+1) + H_i(+1) + e⁻ → Ga_As–H_i(+1)", "binding_eV": {"HSE06": 0.91}}, {"fermi_level": "mid-gap", "reaction": "Ga_As(-1) + H_i(+1) + e⁻ → Ga_As–H_i(-1)", "binding_eV": {"HSE06": 1.6}}, {"fermi_level": "the conduction band's bottom", "reaction": "Ga_As(-2) + H_i(-1) → Ga_As–H_i(-1) + 2 e⁻", "binding_eV": {"HSE06": 0.76}}], "between_neutral_defects_in_HSE06": {"binding_eV": {"HSE06": 2.27}, "with_their_carriers_in_the_crystal": ["H_i(+1)"]}}, "stable_charges_in_HSE06": [1, 0, -1], "charge_transition_levels": [{"transition": "(+1/0)", "above_valence_band_eV": {"HSE06": 0.18, "r2SCAN": -0.04, "r2SCAN_in_the_large_cell": -0.03}, "below_conduction_band_in_HSE06_eV": 1.16}, {"transition": "(0/-1)", "above_valence_band_eV": {"HSE06": 0.43, "r2SCAN": 0.26, "r2SCAN_in_the_large_cell": 0.27}, "below_conduction_band_in_HSE06_eV": 0.92}], "parts_alone": {"Ga_As": {"stable_charges_in_HSE06": [1, 0, -1, -2], "charge_transition_levels": [{"transition": "(+1/0)", "above_valence_band_eV": {"HSE06": 0.2, "r2SCAN": 0.0, "r2SCAN_in_the_large_cell": 0.04}, "below_conduction_band_in_HSE06_eV": 1.15}, {"transition": "(0/-1)", "above_valence_band_eV": {"HSE06": 0.44, "r2SCAN": 0.26, "r2SCAN_in_the_large_cell": 0.23}, "below_conduction_band_in_HSE06_eV": 0.91}, {"transition": "(-1/-2)", "above_valence_band_eV": {"HSE06": 0.71, "r2SCAN": 0.53, "r2SCAN_in_the_large_cell": 0.54}, "below_conduction_band_in_HSE06_eV": 0.63}]}, "H_i": {"stable_charges_in_HSE06": [1, -1], "charge_transition_levels": [{"transition": "(+1/-1)", "above_valence_band_eV": {"HSE06": 0.91, "r2SCAN": 0.7, "r2SCAN_in_the_large_cell": 0.7}, "below_conduction_band_in_HSE06_eV": 0.44}], "levels_of_metastable_charges_between": [{"transition": "(0/-1)", "above_valence_band_eV": {"HSE06": 0.43, "r2SCAN": 0.3, "r2SCAN_in_the_large_cell": 0.31}, "below_conduction_band_in_HSE06_eV": 0.92}]}}, "states": [{"method": "HSE06, with r²SCAN's change to the finer mesh in its energy", "charge": 3, "stable_for_fermi_levels_eV": null, "net_spin_μB": 0, "structure": "One Ga lies 0.48 Å from a 4-fold site of As, with 1 H at 1.69 Å and 4 Ga at 2.61 to 3.27 Å. One H lies between the sites, with 2 Ga at 1.63 to 1.69 Å. Those two atoms are 1.69 Å apart.", "energy_eV": {"HSE06": 1061.023}, "of_which_Kumagai_Oba_correction_eV": 0.62}, {"method": "HSE06, with r²SCAN's change to the finer mesh in its energy", "charge": 2, "stable_for_fermi_levels_eV": null, "net_spin_μB": 1, "structure": "One Ga lies 0.42 Å from a 4-fold site of As, with 1 H at 1.69 Å and 4 Ga at 2.47 to 3.09 Å. One H lies between the sites, with 2 Ga at 1.68 to 1.69 Å. Those two atoms are 1.69 Å apart. Its largest moments, in μB, are 0.18 on Ga.", "energy_eV": {"HSE06": 1060.557}, "of_which_Kumagai_Oba_correction_eV": 0.292}, {"method": "HSE06, with r²SCAN's change to the finer mesh in its energy", "charge": 1, "stable_for_fermi_levels_eV": [0.0, 0.18], "net_spin_μB": 0, "structure": "One Ga lies 0.39 Å from a 4-fold site of As, with 1 H at 1.69 Å and 3 Ga at 2.39 to 3.02 Å. One H lies between the sites, with 2 Ga at 1.69 Å. Those two atoms are 1.69 Å apart.", "energy_eV": {"HSE06": 1060.339}, "of_which_Kumagai_Oba_correction_eV": 0.073, "nearest_atoms": ["Ga -0.19 -0.21 0.80", "H 0.19 0.21 -0.80", "Ga 1.35 1.34 -1.28", "Ga 1.31 -1.75 1.84", "Ga -1.76 1.27 1.82", "Ga -1.87 -1.85 -1.25", "As -0.21 2.71 -2.50", "As 2.73 -0.23 -2.50"], "next_state_found": {"method": "HSE06, with r²SCAN's change to the finer mesh in its energy", "higher_by_eV": {"HSE06": 0.09}, "net_spin_μB": 2, "structure": "One Ga lies 0.38 Å from a 4-fold site of As, with 1 H at 1.68 Å and 4 Ga at 2.49 to 3.18 Å. One H lies between the sites, with 2 Ga at 1.64 to 1.68 Å. Those two atoms are 1.68 Å apart. Its largest moments, in μB, are 0.46 on Ga, 0.19 on Ga, 0.18 on Ga and 0.15 on Ga."}}, {"method": "HSE06, with r²SCAN's change to the finer mesh in its energy", "charge": 0, "stable_for_fermi_levels_eV": [0.18, 0.43], "net_spin_μB": 1, "structure": "One Ga lies 0.30 Å from a 4-fold site of As, with 1 H at 1.67 Å and 4 Ga at 2.38 to 3.03 Å. One H lies between the sites, with 2 Ga at 1.65 to 1.67 Å. Those two atoms are 1.67 Å apart. Its largest moments, in μB, are 0.22 on Ga and 0.21 on Ga.", "energy_eV": {"HSE06": 1060.523}, "of_which_Kumagai_Oba_correction_eV": 0, "nearest_atoms": ["Ga -0.29 -0.27 0.74", "H 0.29 0.27 -0.74", "Ga 1.40 1.42 -1.14", "Ga 1.30 -1.61 1.90", "Ga -1.67 1.32 1.89", "Ga -1.69 -1.63 -0.94", "As 2.76 -0.14 -2.40", "As -0.17 2.78 -2.40"], "next_state_found": {"method": "HSE06, with r²SCAN's change to the finer mesh in its energy", "higher_by_eV": {"HSE06": 0.06}, "net_spin_μB": 1, "structure": "One Ga lies 0.37 Å from a 4-fold site of As, with 1 H at 1.67 Å and 3 Ga at 2.39 to 2.47 Å. One H lies between the sites, with 2 Ga at 1.61 to 1.67 Å. Those two atoms are 1.67 Å apart. Its largest moments, in μB, are 0.22 on Ga, 0.14 on Ga and 0.12 on Ga."}}, {"method": "HSE06, with r²SCAN's change to the finer mesh in its energy", "charge": -1, "stable_for_fermi_levels_eV": [0.43, 1.35], "net_spin_μB": 0, "structure": "One Ga lies on a 4-fold site of As, with 1 H at 1.67 Å and 4 Ga at 2.37 to 2.97 Å. One H lies between the sites, with 2 Ga at 1.63 to 1.67 Å. Those two atoms are 1.67 Å apart.", "energy_eV": {"HSE06": 1060.952}, "of_which_Kumagai_Oba_correction_eV": 0.096, "nearest_atoms": ["Ga 0.28 0.73 0.28", "H -0.28 -0.73 -0.28", "Ga -1.41 -1.03 -1.41", "Ga -1.32 1.94 1.55", "Ga 1.55 1.94 -1.32", "Ga 1.58 -0.80 1.58", "As 0.13 -2.34 -2.77", "As -2.77 -2.34 0.14"]}], "search": {"charges_tried": [-3, -2, -1, 0, 1, 2, 3, 4, 5], "r2SCAN_relaxations_in_the_small_cell": 494, "r2SCAN_relaxations_in_the_main_cell": 66, "HSE06_relaxations": 12}, "host_crystal": {"lattice": "relaxed in r²SCAN", "primitive_cell_Å": ["2.8335 -2.8335 0.0000", "-2.8335 0.0000 -2.8333", "2.8335 2.8335 0.0000"], "atoms_Å": ["Ga 0.0000 0.0000 0.0000", "As 1.4167 -1.4167 -1.4167"], "static_permittivity_in_r2SCAN_xx_yy_zz": [13.6, 13.6, 13.6], "supercells": {"small": {"atoms": 64, "nearest_image_Å": 11.3}, "main": {"atoms": 216, "nearest_image_Å": 17.0, "matrix": [[3, 6, 3], [3, 0, 3], [3, 0, -3]], "k_point": [0.23, -0.23, -0.25]}, "large": {"atoms": 440, "nearest_image_Å": 23.7}}}, "notes_on_the_results": {"notes_with_values_in_HSE06_unless_they_name_another_method": ["Ga_As–H_i(+1) has another spin within 0.1 eV, so its spin is undecided.", "Ga_As(+1) has another spin within 0.1 eV, so its spin is undecided.", "Ga_As(0) has another spin within 0.1 eV, so its spin is undecided."]}, "run_times": ["search of many r²SCAN relaxations, four at a time, in the small cell, 13 runs (64 to 65 atoms): 1,335 to 2,534 s each on 16 vCPUs (AMD EPYC).", "r²SCAN relaxation, in the main cell: 72 s on 32 vCPUs (AMD EPYC).", "r²SCAN relaxation, in the main cell, 66 runs: 6 to 33 s each on one H100.", "HSE06 band edges, in the primitive cell (2 atoms): 15 s on 32 vCPUs (AMD EPYC).", "r²SCAN band edges, in the primitive cell, 2 runs (2 atoms): 6 to 25 s each on 32 vCPUs (AMD EPYC).", "HSE06 relaxation, in the main cell, 13 runs: 16 to 73 s each on one H100.", "r²SCAN single point, in the main cell on 2×2×2 k-points: 273 s on 32 vCPUs (AMD EPYC).", "r²SCAN single point, in the main cell on 2×2×2 k-points, 22 runs: 10 to 21 s each on one H100.", "r²SCAN single point, in the main cell, 7 runs: 5 to 8 s each on one H100.", "r²SCAN relaxation, in the large cell, 4 runs: 14 to 43 s each on one H100."]}